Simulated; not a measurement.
{"formula": "BaLaAuTe3", "space_group": "Pnma", "property": "band gap", "method": {"name": "HSE06, without phonons or spin–orbit coupling, but for the values that name the coupling", "program": "dft", "known_error": "In our tests on 150 semiconductors to which it gave 1 to 4 eV, HSE06 missed the measured gap by 0.3 eV on average, and was up to about 1 eV too narrow in ionic ones."}, "notes": ["The change that spin–orbit coupling makes to the gap is from HSE06 made self-consistent with it.", "HSE06's band edges weren't searched for again with the coupling, so its gap with that may really be narrower.", "In our tests on 16 gaps under 4 eV, HSE06 with the coupling was 0.2 eV narrower than measured on average, and it can be 1 eV narrower in an ionic crystal."], "caution": "The crystal's structure or ground state is in some doubt; see the notes after the results.", "structure": {"cell": {"a": 11.786, "b": 4.556, "c": 15.02}, "sites": [["Ba", "4c", 0.2368, 0.25, 0.0039], ["La", "4c", 0.4883, 0.25, 0.2468], ["Au", "4c", 0.2531, 0.25, 0.717], ["Te", "4c", 0.0709, 0.25, 0.6019], ["Te", "4c", 0.2403, 0.25, 0.3301], ["Te", "4c", 0.4474, 0.25, 0.609]], "relaxed_in": "r²SCAN+rVV10", "starting_structure": "a calculated one from the Open Quantum Materials Database"}, "values": {"band_gap_eV": 1.38, "gap_type": "direct", "valence_top_at": "Γ", "conduction_bottom_at": "Γ", "least_direct_gap_eV": 1.38, "band_gap_with_spin_orbit_eV": 1.17, "least_direct_gap_with_spin_orbit_eV": 1.17}, "ground_state": {"method": "r²SCAN+rVV10", "program": "dft", "energy_above_hull_meV_per_atom": 0, "band_gap_eV": 1.11, "band_gap_with_spin_orbit_eV": 0.95, "magnetic_order": "none"}, "notes_on_the_results": {"notes": ["The remaining notes are on the crystal's structure and ground state.", "The ground state's band edges weren't searched for again with spin–orbit coupling, so its gap with that may be too wide."]}, "run_times": {"this_property": ["HSE06 single point with band energies, 2 runs (24 atoms): 26 s (6 k-points, bands at 1 k-point) and 39 s (10 k-points, bands at 3 k-points) on 32 vCPUs (Intel Xeon).", "HSE06+SOC single point with band energies (24 atoms, 6 k-points, bands at 1 k-point): 4.0 min on 32 vCPUs (Intel Xeon).", "Together these used 2.7 vCPU-hours."]}}